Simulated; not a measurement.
{"formula": "LiTl2RuCl6", "space_group": "P-3m1", "property": "refractive index and optical absorption", "method": {"name": "r²SCAN+rVV10 by independent particles, moved to HSE06's gap, without excitons, local fields, phonons or spin–orbit coupling", "program": "dft", "known_error": "We have no test on magnets, and in our tests on 54 other crystals with direct gaps over 1.2 eV, it missed the refractive index measured below the gap by 3% on average."}, "notes": ["Spin–orbit coupling, which is left out, may change the gap and this spectrum.", "The onsets share the error of HSE06's gap. In our one test on a magnet of a 4d or 5d metal HSE06's gap was about 2 eV wider than the measured one, and in 44 magnetic insulators of 3d metals it missed by 0.7 eV on average.", "The remaining notes are on the crystal's structure and ground state.", "Without a U, the gap in r²SCAN+rVV10 of a compound with moments on an open d shell can be several times too narrow.", "The magnetic orders were compared without spin–orbit coupling, which is strong on Ru, and can change which is lowest.", "r²SCAN+rVV10 can choose the wrong magnetic order, or give one to a crystal that really has none."], "caution": "Some of these results are doubtful; see the notes after them.", "values": {"refractive_index_at_long_wavelengths": 2.04, "electronic_permittivity": 4.18, "refractive_index_at_589_nm": 2.18, "refractive_index_at_589_nm_by_polarisation": {"across c": 2.22, "along c": 2.1}, "birefringence_at_long_wavelengths": 0.054, "birefringence_at_589_nm": 0.214, "abbe_number": null, "onset_of_direct_absorption_at_1_per_μm_eV": 2.14, "onset_above_band_gap_eV": 0.25, "onset_of_direct_absorption_at_10_per_μm_eV": 3.18, "direct_absorption_at_589_nm_per_μm": 0.21, "efficiency_of_an_ideal_solar_cell_0.5_μm_thick_by_direct_absorption_percent": 8.0}, "structure": {"cell": {"a": 6.829, "c": 5.883}, "sites": [["Li", "1a", 0, 0, 0], ["Tl", "2d", "1/3", "2/3", 0.2857], ["Ru", "1b", 0, 0, 0.5], ["Cl", "6i", 0.1634, 0.8366, 0.7327]], "relaxed_in": "r²SCAN+rVV10", "starting_structure": "a calculated one, made by putting other elements into a structure from the Materials Project or the Crystallography Open Database and relaxing it with the learned potential PET-OMat"}, "ground_state": {"method": "r²SCAN+rVV10", "program": "dft", "energy_above_hull_meV_per_atom": 8, "magnetic_order": "antiferromagnetic"}, "notes_on_the_results": {"notes": ["Every transition is moved up by 1.47 eV, which makes the least direct gap 2.05 eV, as in HSE06. The band gap in HSE06 is 1.89 eV, and without phonons nothing is absorbed between the two.", "The transition across r²SCAN+rVV10's least direct gap is forbidden or nearly so: its Kane energy 2|p|²/m is under 0.01 eV. No transition at that point up to 3.0 eV higher has a mean Kane energy of 1 eV.", "Some polarisation reaches 1 per μm at 2.13 eV, but from 2.72 to 3.14 eV none does, and only at 3.15 eV do they all. By axis, it is first reached at 2.13 eV across c and 3.15 eV along c. In between, the strongest absorption falls back to 0.00 per μm, at 2.96 eV.", "Up to 9 eV, the mean ε₂, smoothed by 0.1 eV, has 5 peaks, of which the lowest in energy and the most prominent are 0.31 at 2.2 eV, 1.5 at 4.2 eV, 4.5 at 6.2 eV and 6.3 at 7.8 eV.", "Light of 589 nm lies above the direct gap, so the index there is the real part of a complex one, which we haven't tested and which can change fast with the wavelength. The mean index rises by 0.0284 from 656 to 486 nm, for an Abbe number of 41.8, which doesn't count, since the crystal absorbs at or near those wavelengths.", "Sunlight (AM1.5G) offers 17.3 mA/cm² above the band gap of 1.89 eV, of which a film 500 nm thick on a mirror, with no reflection at its front, absorbs 5.6 by direct transitions. With only the radiative loss of a perfect absorber with that gap, a film's efficiency would be 8.0%. That is as uncertain as the absorption near the edge.", "The shift exceeds the gap that it corrects, so the strength of the absorption near the edge is uncertain. Where that absorption is strong, the index is uncertain too, even at long wavelengths. In a magnet one shift for all transitions is crude, and those within an ion's own shell, which colour many such crystals, are missing. Its magnetic order, with its orbitals, has less symmetry than the given structure, and so adds to any difference between polarisations. Domains, or warmth, would average that part out. With Tl, spin–orbit coupling could lower the edge by anything from almost nothing to about 1.2 eV, and no value from this spectrum is corrected for that. If p, d or f levels of Tl form a band edge, spin–orbit coupling mixes them, which can brighten a weak or forbidden transition, though not one that parity forbids, and can shrink the spread between polarisations.", "The order of its spins splits polarisations that the given structure makes alike, so the spread of the onsets is unsure, and the birefringence may owe something to that order.", "A weaker band lies below the main absorption, and the onset at 1 per μm may be either's.", "The remaining notes are on the crystal's structure and ground state.", "In its magnetic order, a distortion strains the crystal by up to 0.9% and shifts atoms by up to 0.02 Å, which is averaged out in the structure that is given."]}, "run_times": {"this_property": ["HSE06 single point with band energies (20 atoms, 18 k-points, bands at 6 k-points, spin-polarised): 76 s on 16 vCPUs (Intel Xeon).", "r²SCAN+rVV10 single point with independent-particle optics (20 atoms, 144 k-points, 185 bands, k·p interpolation between the k-points, spin-polarised): 86 s on 16 vCPUs (AMD EPYC).", "r²SCAN+rVV10 single point with independent-particle optics (20 atoms, 144 k-points, 1 k-point for the optics, 40 empty bands, spin-polarised): 2.1 min on 16 vCPUs (AMD EPYC).", "Together these used 77 vCPU-minutes."]}}